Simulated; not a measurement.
{"formula": "C4H16As2N2O8", "space_group": "P2_1/c", "property": "refractive index and optical absorption", "method": {"name": "r²SCAN+rVV10 by independent particles, moved to HSE06's gap, without excitons, local fields, phonons or spin–orbit coupling", "program": "dft", "known_error": "In our tests on three crystals of molecules or rare-gas atoms the refractive index was 6 to 9% too high, partly because their relaxed cells are denser than the measured ones."}, "notes": ["The onsets rest on HSE06's gap, which is too narrow in such crystals, and leave out excitons, which lower a real edge and so take back much of that error, or reverse it. In our two tests, that gap lay 0.3 and 0.4 eV above the measured edge of absorption.", "The remaining notes are on the crystal's structure and ground state.", "In a crystal of molecules, the gap in r²SCAN+rVV10 was typically 35 to 45% narrower than by G₀W₀ in our tests."], "structure": {"cell": {"a": 5.545, "b": 8.994, "c": 10.78, "beta": 93.44}, "sites": [["C", "4e", 0.1441, 0.1219, 0.456], ["C", "4e", 0.2188, 0.5389, 0.9449], ["H", "4e", 0.038, 0.1606, 0.3739], ["H", "4e", 0.0761, 0.7488, 0.9347], ["H", "4e", 0.1013, 0.1218, 0.6466], ["H", "4e", 0.2452, 0.0081, 0.0694], ["H", "4e", 0.3021, 0.1934, 0.4699], ["H", "4e", 0.3203, 0.5554, 0.8627], ["H", "4e", 0.327, 0.5751, 0.0272], ["H", "4e", 0.4843, 0.7176, 0.7254], ["As", "4e", 0.4047, 0.5655, 0.3292], ["O", "4e", 0.2633, 0.6088, 0.456], ["O", "4e", 0.2839, 0.0747, 0.1429], ["O", "4e", 0.324, 0.0954, 0.7622], ["O", "4e", 0.355, 0.7014, 0.2179], ["N", "4e", 0.0062, 0.6399, 0.9353]], "relaxed_in": "r²SCAN+rVV10", "starting_structure": "a measured one from the Crystallography Open Database"}, "values": {"refractive_index_at_long_wavelengths": 1.61, "electronic_permittivity": 2.61, "refractive_index_at_589_nm": 1.63, "birefringence_at_long_wavelengths": 0.005, "birefringence_at_589_nm": 0.005, "abbe_number": 66, "onset_of_direct_absorption_at_1_per_μm_eV": 6.75, "onset_above_band_gap_eV": 0.32, "onset_of_direct_absorption_at_10_per_μm_eV": 7.32, "direct_absorption_at_589_nm_per_μm": 0, "efficiency_of_an_ideal_solar_cell_0.5_μm_thick_by_direct_absorption_percent": 0.0}, "ground_state": {"method": "r²SCAN+rVV10", "program": "dft", "energy_above_hull_meV_per_atom": 134, "magnetic_order": "none"}, "notes_on_the_results": {"notes": ["Every transition is moved up by 1.34 eV, which makes the least direct gap 6.48 eV, as in HSE06. The band gap in HSE06 is 6.43 eV, and without phonons nothing is absorbed between the two.", "The transition across r²SCAN+rVV10's least direct gap, at Γ, is weak: its Kane energy 2|p|²/m is 0.10 eV, as a mean over polarisations. The first transition at that point whose mean Kane energy is 1 eV or more lies 0.68 eV higher.", "Some polarisation reaches 1 per μm at 6.67 eV, and at 7.06 eV all of them do, a spread of 0.39 eV. The first polarisation lies along b and the last at 38° from c, 90° apart.", "Up to 13 eV, the mean ε₂, smoothed by 0.1 eV, has a peak of 1.5 at 8.5 eV.", "The remaining notes are on the crystal's structure and ground state.", "Its volume ends 7% smaller than in the measured structure from which it began. The calculation leaves out thermal and zero-point expansion."]}, "run_times": {"this_property": ["HSE06 single point with band energies (64 atoms, 18 k-points, bands at 7 k-points): 58 s on 16 vCPUs (Intel Xeon).", "r²SCAN+rVV10 single point with independent-particle optics (64 atoms, 32 k-points, 260 bands, k·p interpolation between the k-points): 81 s on 16 vCPUs (Intel Xeon).", "r²SCAN+rVV10 single point with independent-particle optics (64 atoms, 32 k-points, 1 k-point for the optics, 98 empty bands): 53 s on 16 vCPUs (Intel Xeon).", "Together these used 51 vCPU-minutes."]}}